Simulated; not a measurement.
{"formula": "Hf0.5Zr0.5SiO4", "space_group": "I4_1/amd", "property": "random alloy", "of": {"alloy": "Hf1-xZrxSiO4", "x": 0.5}, "method": {"name": "r²SCAN on a special quasirandom cell of 96 atoms, at 0 K and without the entropy of mixing; the gap is HSE06's without spin–orbit coupling, self-consistent on one k-point, plus what a dense mesh adds in the end members, and with degenerate band edges averaged", "program": "The DFT code, and icet 4.0 for the arrangement", "known_error": "In our tests on 19 crystals other than halides to which it gave over 6 eV, HSE06 missed the measured gap, mostly an edge of absorption, by 0.65 eV on average, and was usually too narrow; in 15 alloys, mostly of tetrahedral semiconductors, its bowing was 0.2 eV off on average."}, "notes": ["A point with no name holds a band edge of an end member, and in the alloy may lie on a valley's slope.", "In our tests two codes' mixing energies differed by up to 1.3 meV per atom, which here would be 0.03 eV in the interaction parameter.", "The distances are means over each shared site's 8 nearest atoms.", "The formation energy is relative to hcp Hf, ω-Zr (lower in r²SCAN than its usual form), diamond Si and O₂ molecules.", "Our list of phases has no other structure of this formula, so none was compared.", "Coordinates of k are in the reciprocal axes of the conventional cell."], "values": {"band_gap_eV": 6.65, "band_gap_with_spin_orbit_eV": 6.64, "gap_type": "indirect", "valence_top_at": "Γ", "conduction_bottom_at": "zone-boundary point k = (0.5, 0.5, 0)", "least_direct_gap_eV": 6.94, "gaps_to_the_conduction_edge_at_other_points_eV": {"near k = (0.53, 0.43, 0.47)": 6.63, "near k = (0.3, 0.3, 0.37)": 6.73, "near k = (0, 0, 0.16)": 6.94}, "bowing_at_this_x_eV": 0.96, "end_members_gaps_in_this_structure_eV": {"HfSiO4": 7.24, "ZrSiO4": 6.45}, "mixing_energy_meV_per_atom": 0.2, "interaction_parameter_eV_per_shared_site": 0.005, "formation_energy_eV_per_atom": -3.436, "density_g_per_cm3": 5.78, "volume_Å3_per_atom": 10.86, "volume_above_vegards_law_percent": 0.0, "mean_nearest_neighbour_distances_Å": {"Hf–O": 2.19, "Zr–O": 2.2}}, "structure": {"origin_choice": 2, "cell": {"a": 6.603, "c": 5.98}, "sites": [[{"Hf": 0.5, "Zr": 0.5}, "4a", 0, 0.75, 0.125], ["Si", "4b", 0, 0.25, 0.375], ["O", "16h", 0, 0.0657, 0.1954]], "relaxed_in": "r²SCAN", "starting_structure": "one between the relaxed HfSiO4 and ZrSiO4, both begun in the structure of HfSiO4, which is a measured one from the Crystallography Open Database"}, "ground_state": {"method": "r²SCAN", "program": "dft", "energy_above_hull_meV_per_atom": 0}, "notes_on_the_results": {"notes": ["The conduction bottom is the mean of levels that lie up to 0.17 eV apart in this cell.", "The bowing is of the gap from Γ to zone-boundary point k = (0.5, 0.5, 0), which is 7.27 eV in HfSiO4 and 6.51 in ZrSiO4.", "The structure is the supercell's average, in HfSiO4's symmetry, and the atoms lie up to 0.01 Å from its sites. A learned potential took the relaxation's first steps, and DFT finished it."]}, "run_times": {"this_property": ["r²SCAN single point, 7 runs (12 atoms): from 2 s (45 k-points) to 11 s (4×4×4 k-mesh, spin-polarised) on 4 vCPUs (AMD EPYC), summing to 39 s.", "r²SCAN relaxation, 2 runs (12 atoms, 4×4×4 k-mesh): 7 s (4 steps) and 11 s (5 steps) on 4 vCPUs (AMD EPYC).", "r²SCAN relaxation (96 atoms, 2×2×2 k-mesh, 4 steps): 3.6 min on 16 vCPUs (Intel Xeon).", "r²SCAN single point with band energies, 9 runs (12 atoms): from 2 s (2×2×2 k-mesh, bands at 5 k-points) to 12 s (4×4×4 k-mesh, bands at 60 k-points) on 4 vCPUs, summing to 47 s.", "r²SCAN single point with band energies (96 atoms, 1 k-point, bands at 22 k-points): 4.8 min on 16 vCPUs (AMD EPYC).", "r²SCAN+SOC single point with band energies, 3 runs (12 atoms): from 12 s (2×2×2 k-mesh, bands at 5 k-points) to 20 s (45 k-points, bands at 11 k-points) on 4 vCPUs (AMD EPYC), summing to 48 s.", "The learned potential PET-MAD, first guess at the structure, which DFT may not use (12 atoms): 7 s on 4 vCPUs (AMD EPYC).", "The learned potential PET-MAD, relaxations of the shaken end members, with the choice of their supercell (96 atoms): 36 s on 4 vCPUs (AMD EPYC).", "HSE06 single point with band energies, 4 runs (12 atoms, bands at 5 k-points): from 14 s (2×2×2 k-mesh) to 42 s (45 k-points) on 16 vCPUs, summing to 97 s.", "icet and the learned potential PET-MAD, search for a special quasirandom structure, and its relaxation to start DFT from (96 atoms): 32 s on 4 vCPUs (AMD EPYC).", "HSE06 single point with unfolded bands (96 atoms, 1 k-point, bands at 5 k-points): 8.9 min on 16 vCPUs (AMD EPYC).", "Together these used 5.3 vCPU-hours.", "Of these, the runs added for a random alloy's supercell used 5.3 vCPU-hours.", "Its runs, timed or not, include those on its pure end members."]}}